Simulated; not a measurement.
{"formula": "Mg2MnF6", "space_group": "P4_2/mnm", "property": "magnetic ground state among collinear orders", "method": {"name": "r²SCAN+U (U = 1.7 eV on Mn)", "program": "dft", "known_error": "On oxides and halides with a U in our tests, it told rightly whether a magnet has a net moment or is an antiferromagnet in 158 of 184, missed measured ordered moments by 0.3 μB on average, and gave an order to 10 of 11 that really have none. Its competing phases and elements may have used any of our builds. Put on one zero, their energies agreed within 0.13 meV per atom in nine of ten, but about one magnetic run in fifty ended in another state."}, "notes": ["The moments are spins alone, and a site's is that within a sphere whose radius is about 0.4 of its atom's shortest bond.", "In our tests on five chlorides and bromides, the gap in r²SCAN with a U was up to 1.5 eV too narrow. We have tested no fluoride, whose gap may be several eV too narrow."], "caution": "Some of these results are doubtful; see the notes after them.", "structure": {"cell": {"a": 4.717, "c": 9.39}, "sites": [["Mg", "4e", 0, 0, 0.3328], ["Mn", "2a", 0, 0, 0], ["F", "4f", 0.3135, 0.3135, 0], ["F", "8j", 0.2979, 0.2979, 0.3244]], "relaxed_in": "r²SCAN+U (U = 1.7 eV on Mn)", "starting_structure": "a guess, made by putting other elements into a known structure and scaling its cell"}, "values": {"magnetic_order": "ferromagnetic", "kind_of_order_is_decided_in_this_method": false, "net_moment_μB_per_formula_unit": 5.0, "magnetisation_T": 0.56, "site_moments_μB": {"Mn": 4.25}, "list_of_orders": [{"order": "parallel spins", "energy_meV_per_magnetic_atom": 0}, {"order": "spins opposed in half of the Mn–Mn pairs at 4.72 Å and half at 5.76 Å", "energy_meV_per_magnetic_atom": 0.0}, {"order": "spins opposed in none of the Mn–Mn pairs at 4.72 Å and half at 5.76 Å", "energy_meV_per_magnetic_atom": 0.2}, {"order": "spins opposed in all of the Mn–Mn pairs at 4.72 Å and half at 5.76 Å", "energy_meV_per_magnetic_atom": 0.2}]}, "ground_state": {"method": "r²SCAN+U", "program": "dft", "energy_above_hull_meV_per_atom": 7}, "notes_on_the_results": {"notes": ["By their coarse meshes of k-points, the list's energies can be several meV off.", "The lowest orders that were compared lie within 1 meV per magnetic atom of each other, so in this method the crystal would order only below about 10 K, if at all, unless other pairs of spins couple more strongly.", "The magnetic order is undecided, since the lowest states are too close to rank with confidence. One of them has opposed spins and no net moment, and the values are for another.", "This is the lowest state found from five collinear starts. The list's distances and energies, per Mn, are from rougher runs with fewer k-points, on the structure relaxed from parallel spins. With the full k-points, and relaxed only where that promised a gain, the best other state lies within 0.1 meV per Mn of it. The gap depends on the order: in r²SCAN+U and on the same k-points, another state, with opposed spins and no net moment, has a gap that is 0.37 eV wider. The list leaves out further states, from +0.3 up."]}}